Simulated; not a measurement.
{"step": "PF3* → PF2* + F*", "face": "Ni₂Al₃(10-11)", "about": "Part of a network of reactions for the thermal atomic layer deposition of Ni2Al3 on itself. The slab was cut from the crystal at rev-vdW-DF2's lattice (a = 4.023, c = 4.895 Å), and is 8.5 Å thick, with its lowest 56% of atoms held and Al outermost. In rev-vdW-DF2 it had the lowest surface energy of 27 endings of 9 low-index faces that aren't polar, each in its smallest cell, at chemical potentials midway between those of the film's equilibria with its two neighbouring solids. In rev-vdW-DF2's tests of this slab with Cl, CO and an adatom, a finer k-mesh than the energies' moved an energy of adsorption by up to 0.01 eV (0.9%), a wider cell (where the site was the same) by 0.01 eV (0.9%), and more held layers by 0.04 eV (2.9%), where the percentages are of those energies' mean size.", "method": "Plane-wave PAW DFT in our DFT code. rev-vdW-DF2 made the structures and vibrations, from starts that learned potentials proposed, and r²SCAN+rVV10, optB88-vdW and RPBE are single points on those structures. optB88-vdW is close kin to rev-vdW-DF2, so their agreement shows little, and RPBE has no dispersion, so it binds large fragments too weakly. A star marks what is adsorbed. Each fragment is alone in its cell on a clean face, where a film that grows is crowded and rough. Energies are electronic, with no zero-point energy unless they say so. The slab is Al60Ni30, with its lowest 50 atoms held, in a cell of 1.21 nm² by 25 Å, with a dipole correction. Its k-mesh is 2×2 shifted for structures and 3×3 for energies, which are extrapolated from a Gaussian smearing of 0.2 eV. Each energy had a search for lower electronic states. rev-vdW-DF2's also tested for a magnet, and the other methods have spin only where it found one. Wavenumbers are with the slab held still, so by the reduced mass the stretch of a bond to one of its atoms is too low, by up to about half where that atom is much the lighter. Reactants and products are each at their lowest found, and apart, from runs that aren't among those timed here. Free molecules and solids were relaxed in rev-vdW-DF2 too, in cells and meshes of their own, and each method has one cutoff for them and the slab. Atoms count as bonded within 1.22 times the sum of their covalent radii plus 0.1 Å, and hollows of different stacking aren't told apart.", "search": "The learned potential PET-MAD began 18 scans and 40 guesses with the bonds half made, and refined the lowest, which it also tried at 24 other places. Another learned potential climbed from 32 copies of the lowest tops. DFT tried 4 of the lowest paths, and a lower one may exist. Moves between sites and conformers are taken to be faster than the step. One calculator jumped between all these structures, which is the likely cause of any warning on its trajectory's energy.", "known_errors": ["Against 15 barriers of small molecules on Ru, Rh, Ir and NiAl, derived from measurements (three are those of functionals that match molecular beams, one of them RPBE), the mean absolute error was 0.41 eV (46% of the mean size) in rev-vdW-DF2, 0.50 (55%) in r²SCAN+rVV10, 0.35 (39%) in optB88-vdW and 0.16 (18%) in RPBE. On average rev-vdW-DF2 put the 7 from the gas 0.56 eV (77%) too low, the 5 splittings on the surface 0.29 eV (31%) too low and the 3 recombinations 0.28 eV (22%) too high. In rev-vdW-DF2, 29 differences between them of over 0.2 eV (0.87 on average) were 58% off, and 86% had the right sign. So rev-vdW-DF2 missed our pass mark (0.2 eV and 25%, with differences under 50% off and 85% right in sign). RPBE met it. Trends between faces are barely tested. No measured case had a halogen, a precursor or a large ligand, or was on Mo or a silicide.", "A random 162 steps were searched again on PET-MAD alone, about three times as hard and from another seed. In rev-vdW-DF2 its top was over 0.1 eV lower (about 14% of a typical barrier) in 24, and that much higher in 11. Only 10 of the lower ones were converged saddles that lead to the products, and those were at most 0.5 eV lower.", "As a test of the program alone, VASP made r²SCAN+rVV10 single points on the same structures for 1099 steps of smaller fragments without spin. Its barriers differed from our DFT code's by a mean 0.004 eV (0.6% of their mean size), and by at most 0.03."], "outcome": "On the lowest proposed path DFT found no saddle, and its start relaxed straight to the products. The top is no stationary point: DFT relaxed it with its reacting coordinates held where PET-MAD's path was highest, and with springs on any other bond within the adsorbate that was about to part.", "top_above_the_reactants_eV": {"rev-vdW-DF2": 0.0, "r²SCAN+rVV10": -0.02, "optB88-vdW": -0.01, "RPBE": -0.06, "range": "0.06 eV, of values near zero (0.02 eV without RPBE)"}, "top_above_the_free_molecule_eV": {"rev-vdW-DF2": -1.82, "r²SCAN+rVV10": -1.95, "optB88-vdW": -1.91, "RPBE": -1.25, "range": "0.70 eV, 40% of their mean size (0.13 eV without RPBE)", "signs": "agree"}, "reaction_energy_eV": {"rev-vdW-DF2": -0.77, "r²SCAN+rVV10": -0.87, "optB88-vdW": -0.78, "RPBE": -0.94, "range": "0.17 eV, 20% of their mean size (0.10 eV without RPBE)", "signs": "agree"}, "rates": {"about": "By transition-state theory, at kT/h over the highest in free energy of the top and the two sides, with no tunnelling, diffusion or count of equivalent paths. Where two fragments meet, a constant is per site, and is to be multiplied by both coverages. The adsorbate's atoms vibrate harmonically on a rigid slab, with imaginary modes and those under 50 cm⁻¹ raised to that, which understates the entropy of what is loosely bound.", "°C": [200, 300, 400], "forward": "In every method its free energy only falls, so it's at the theory's ceiling of kT/h, about 1e13 per s.", "backward": {"rev-vdW-DF2_zero_point_change_to_the_top_eV": -0.04, "rev-vdW-DF2_prefactor_over_the_top_at_300_°C_per_s": "1.5e+13", "log10_rate_constant_per_s": {"rev-vdW-DF2": [4.8, 6.3, 7.4], "r²SCAN+rVV10": [3.7, 5.4, 6.6], "optB88-vdW": [4.8, 6.3, 7.4], "RPBE": [3.0, 4.8, 6.1], "range": [1.8, 1.5, 1.3], "range_without_RPBE": [1.1, 0.9, 0.8]}}, "from_the_gas": {"about": "Of an ideal gas that is trapped at every collision, and then either leaves or takes this step, on 15 sites a nm².", "collisions_per_site_and_s_at_10_Pa": [8600.0, 7800.0, 7200.0], "log10_chance_per_collision": {"rev-vdW-DF2": [0.0, 0.0, 0.0], "r²SCAN+rVV10": [0.0, 0.0, 0.0], "optB88-vdW": [0.0, 0.0, 0.0], "RPBE": [0.0, 0.0, 0.0], "range": [0.0, 0.0, 0.0], "range_without_RPBE": [0.0, 0.0, 0.0]}}}, "in_rev-vdW-DF2": {"apart": {"PF3*": "F to 1 Al (×2); P to 3 Al", "F*": "F to 2 Al", "PF2*": "P to 2 Al"}, "along_the_path": {"top": {"eV_against_the_top_on_the_structures_mesh": 0.0, "parting_P2–F4_Å": 2.3, "bonded": "F to 1 Al (×2); P to 4 Al"}, "after": {"eV_against_the_top_on_the_structures_mesh": -2.06, "parting_P2–F4_Å": 3.33, "bonded": "F to 1 Al; P to 4 Al; F to 2 Al"}}, "at_the_top": {"bonds_to_the_slab_Å": {"F1–Al(s)": [1.78], "P2–Al(s)": [2.54, 2.56, 2.73, 2.8], "F4–Al(s)": [1.75]}, "own_bonds_Å": {"F1–P2": 2.1, "P2–F3": 1.64}, "bader_charge_e": -2.22, "bader_charges_e": {"F1": -0.84, "P2": 0.24, "F3": -0.77, "F4": -0.85}, "work_function_eV": {"clean": 3.87, "with_it": 4.58}, "largest_move_of_a_slab_atom_Å": 0.51, "wavenumbers_cm-1": "164i 22i 57 114 117 131 184 233 264 471 488 658", "structure_Å": "F1 0.00 0.00 1.87; P2 1.10 1.79 1.89; F3 1.03 1.59 3.52; F4 2.29 3.76 1.93; Al(s) 0.03 0.04 0.08; Al(s) 2.59 0.92 0.02; Al(s) -0.39 2.70 0.02; Al(s) 2.22 3.70 0.18"}}, "notes": ["Past the top further bonds part, to give PF* + 2 F*, so the path doesn't end at the equation's products, and any backward rate follows only from detailed balance.", "No barrier was sought between the gas and its adsorbed state.", "In RPBE the top lies below the reactants or the products, so the barrier is only the rise to the higher of those."], "run_times": ["a search for a fragment's poses with the learned potential PET-MAD (94 atoms): 707 s on 16 vCPUs (AMD EPYC).", "a search for a step's saddles with the learned potential PET-MAD (94 atoms): 1,133 s on 16 vCPUs (AMD EPYC).", "rev-vdW-DF2 search for a saddle and its ends in our DFT code, with the learned potential PET-MAD choosing the steps, 3 runs (94 atoms): 196 to 2,407 s each on 16 vCPUs (AMD EPYC).", "rev-vdW-DF2 relaxation of a slab in our DFT code (90 atoms): 31 s on 16 vCPUs (AMD EPYC).", "rev-vdW-DF2 single point on a slab in our DFT code, with a search for lower electronic states, 3 runs (90 to 94 atoms): 43 to 650 s each on 16 vCPUs (AMD EPYC, Intel Xeon).", "r²SCAN+rVV10 single point on a slab in our DFT code, with a search for lower electronic states, 2 runs (90 to 94 atoms): 133 to 135 s each on 16 vCPUs (AMD EPYC).", "optB88-vdW single point on a slab in our DFT code, with a search for lower electronic states, 2 runs (90 to 94 atoms): 32 to 119 s each on 16 vCPUs (AMD EPYC, Intel Xeon).", "RPBE single point on a slab in our DFT code, with a search for lower electronic states, 2 runs (90 to 94 atoms): 42 to 44 s each on 16 vCPUs (AMD EPYC).", "searches for saddles and their ends with a learned potential, and not DFT (94 atoms): 21 s on one shared H100.", "rev-vdW-DF2 force constants of an adsorbate by finite differences in our DFT code (94 atoms): 854 s on 16 vCPUs (Intel Xeon)."]}